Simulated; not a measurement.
{"formula": "AmIBr", "space_group": "Pnma", "property": "magnetic ordering temperature, exchange couplings and magnons", "method": {"name": "r²SCAN+rVV10 fit to collinear orders' energies, with a classical Monte Carlo", "program": "The DFT code and UppASD 6.0.2", "known_error": "Our tests had too few crystals with such spins to give its error."}, "notes": ["The couplings are from the energies of collinear orders, with the relaxed crystal held. 23 runs were made, in cells of up to 24 atoms. The k-meshes have 24 to 54 points.", "The Curie–Weiss temperature is much rougher than an ordering temperature, and can have the wrong sign where couplings compete.", "With the same couplings, quantum spins S would have mean-field and Curie–Weiss temperatures (S + 1)/S times as large as these classical ones.", "The remaining notes are on the crystal's structure and ground state.", "Nearly all the compounds of Am from which the hull is built are copies of like elements' compounds, so a missing competing phase is likelier than usual.", "In our tests against measurement, r²SCAN bound trivalent americium too weakly, by about 0.8 eV for each Am atom, and tetravalent by 0.4. So it can make americium divalent where it really isn't.", "r²SCAN puts the filled 5f levels of americium too high and the empty ones too low, so the real gap may be much wider than r²SCAN's, as it was by 1.5 to 2 eV in our tests of three dioxides.", "The ground state's two gaps alone don't show whether spin–orbit coupling has inverted the bands.", "With spin–orbit coupling a gap in r²SCAN+rVV10 is usually too narrow, unless the bands are inverted, so it needn't be nearer the real one than the gap without.", "r²SCAN+rVV10 can choose the wrong magnetic order, or give one to a crystal that really has none."], "structure": {"cell": {"a": 8.286, "b": 4.713, "c": 9.659}, "sites": [["Am", "4c", 0.2283, 0.25, 0.1304], ["I", "4c", 0.4723, 0.25, 0.8332], ["Br", "4c", 0.3562, 0.25, 0.436]], "relaxed_in": "r²SCAN+rVV10", "starting_structure": "a guess, made by putting other elements into another crystal's structure, with its cell estimated from like compounds, by learned potentials and a fit to DFT's volumes"}, "values": {"curie_temperature_K": null}, "ground_state": {"method": "r²SCAN+rVV10", "program": "dft", "energy_above_hull_meV_per_atom": 0, "magnetic_order": "ferromagnetic"}, "notes_on_the_results": {"notes": ["Because of the f moments of Am, none of the figures below is given as a value.", "They are fitted to E = −Σ J e·e over pairs of unit vectors, so a positive J favours parallel spins. There are 10 couplings, out to 8.8 Å, which take in those of longer bonds. Of the couplings, 4 are too small to tell from none, and taken as none. The fit has no separate term for 3 bonds within that reach, the shortest at 8.40 Å, so their couplings are either missing or taken in by others. The fit misses the energies by 0.16 meV per spin, where those energies span 10 meV per spin. With only 7 of the couplings it misses by 0.20, so the others may be standing in for something else, and the results are rough. The spins are Am 7.0 μB, by the orders' net moments. Spin–orbit coupling is left out, and the functional describes the f moments of Am badly, so what follows may be far from the truth.", "The chief couplings in meV, each with the first atom's number of such neighbours: Am–Am +0.43 (2 at 4.71 Å), +1.41 (2 at 5.12 Å), +1.31 (4 at 5.39 Å), +0.87 (2 at 5.67 Å), +0.39 (4 at 6.69 Å), +0.14 (2 at 8.76 Å).", "All of one atom's couplings add up to: Am +12.5 meV.", "In the model this order is stable against every small turn, so no spiral, canting or other order lies lower.", "In a classical Monte Carlo (UppASD) it orders at 39 K, against 48 K in mean field. The Curie–Weiss temperature is +48 K for these classical spins.", "Magnons, by UppASD's linear spin-wave theory without anisotropy: their band is 5.7 meV wide, and the stiffness D of ħω = Dq² is 18 meV Å², the geometric mean of three principal values that run from 15 to 24. That is an exchange stiffness A of 0.53 pJ/m."]}, "run_times": {"this_property": ["r²SCAN+rVV10 single point, 3 runs (12 atoms, 54 k-points, spin-polarised): 1.8 to 3.0 min each on 4 vCPUs (Intel Xeon), summing to 7.0 min.", "r²SCAN+rVV10 single point, 20 runs (spin-polarised): from 24 s (12 atoms, 54 k-points) to 3.1 min (24 atoms, 24 k-points) on 16 vCPUs, summing to 25 min.", "UppASD, classical Heisenberg Monte Carlo temperature scan with the model's ground state and spin waves (4 spins and 32 couplings per cell, supercells of some thousands of spins): 14 s on 16 vCPUs (Intel Xeon).", "Together these used 7.1 vCPU-hours."]}}